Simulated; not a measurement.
{"formula": "C7H7N5O3", "space_group": "P-1", "property": "spin–orbit splittings at the band edges", "method": {"name": "r²SCAN with spin–orbit coupling", "program": "dft", "known_error": "In our tests on 11 semiconductors with no atom heavier than tellurium, r²SCAN's split-off energies were typically 5% under the measured ones (in Carrier and Wei, arXiv:cond-mat/0403409), while its gaps are usually too narrow, and its spin splittings have had only one test against measurement (Sakano et al., arXiv:1205.3005)."}, "notes": ["The bands, and so the gap, were made self-consistent with spin–orbit coupling, with no atom moved.", "The crystal has an inversion, which with time reversal keeps every level twofold, so no band's spins are split.", "The remaining notes are on the crystal's structure and ground state.", "In a crystal of molecules, the gap in r²SCAN+rVV10 was typically 35 to 45% narrower than by G₀W₀ in our tests."], "values": {"r²SCAN_gap_without_the_coupling_eV": 3.3, "r²SCAN_gap_with_the_coupling_eV": 3.3, "valence_top_at": "Γ", "conduction_bottom_at": "Γ", "valence_spin_splitting_meV": 0, "valence_spin_splitting_coefficient_α_eV_Å": 0, "conduction_spin_splitting_meV": 0, "conduction_spin_splitting_coefficient_α_eV_Å": 0}, "structure": {"cell": {"a": 6.7, "b": 7.584, "c": 7.89, "alpha": 93.72, "beta": 104.95, "gamma": 108.59}, "sites": [["C", "2i", 0.1497, 0.504, 0.2239], ["C", "2i", 0.1921, 0.3227, 0.1694], ["C", "2i", 0.2188, 0.0589, 0.3488], ["C", "2i", 0.2447, 0.3761, 0.475], ["C", "2i", 0.2639, 0.0327, 0.5309], ["C", "2i", 0.2949, 0.1779, 0.6625], ["C", "2i", 0.3147, 0.927, 0.7771], ["H", "2i", 0.0524, 0.226, 0.064], ["H", "2i", 0.1172, 0.4413, 0.7732], ["H", "2i", 0.2407, 0.6236, 0.1717], ["H", "2i", 0.2462, 0.6562, 0.4958], ["H", "2i", 0.3276, 0.8361, 0.8756], ["H", "2i", 0.3517, 0.1818, 0.94], ["H", "2i", 0.5072, 0.4556, 0.1958], ["O", "2i", 0.0783, 0.533, 0.8384], ["O", "2i", 0.1837, 0.947, 0.2159], ["O", "2i", 0.3793, 0.3545, 0.1122], ["N", "2i", 0.2165, 0.2433, 0.3357], ["N", "2i", 0.2295, 0.5337, 0.4161], ["N", "2i", 0.2755, 0.8758, 0.6061], ["N", "2i", 0.2848, 0.3516, 0.6435], ["N", "2i", 0.3288, 0.1089, 0.818]], "relaxed_in": "r²SCAN+rVV10", "starting_structure": "a measured one from the Crystallography Open Database"}, "ground_state": {"method": "r²SCAN+rVV10", "program": "dft", "energy_above_hull_meV_per_atom": 154, "magnetic_order": "none"}, "notes_on_the_results": {"notes": ["Without the coupling, neither edge is a threefold level that lies clear of the other bands, so no split-off energy is given.", "The remaining notes are on the crystal's structure and ground state.", "Its volume ends 6% smaller than in the measured structure from which it began. The calculation leaves out thermal and zero-point expansion."]}, "run_times": {"this_property": ["r²SCAN single point, 2 runs (44 atoms): 6 s (36 k-points) and 19 s (120 k-points) on 16 vCPUs (AMD EPYC).", "r²SCAN single point with band energies, 2 runs (44 atoms, 36 k-points): 6 s (bands at 7 k-points) and 21 s (bands at 124 k-points) on 16 vCPUs.", "r²SCAN+SOC single point with band energies (44 atoms, 36 k-points, with a search for the band edges over many further k-points): 19 s on 16 vCPUs (AMD EPYC).", "Together these used 19 vCPU-minutes."]}}